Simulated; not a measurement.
{"step": "Ni(tmeda)Cl2* + Al(CH3)3* → Ni(tmeda)Cl* + Al(CH3)3Cl*", "abbreviations": {"tmeda": "tetramethylethylenediamine, C6H16N2"}, "face": "NiAl(100)", "about": "Part of a network of reactions for the thermal atomic layer deposition of NiAl on itself. The slab was cut from the crystal at rev-vdW-DF2's lattice (a = 2.881 Å), and is 8.6 Å thick, with its lowest 57% of atoms held and Al outermost. In rev-vdW-DF2 its surface energy is 26% above that of the lowest face that was tried, (110), at chemical potentials midway between those of the film's equilibria with its two neighbouring solids. In rev-vdW-DF2's tests of this slab with Cl, CO and an adatom, a finer k-mesh than the energies' moved an energy of adsorption by up to 0.02 eV (1.4%), a wider cell (where the site was the same) by 0.007 eV (0.4%), and more held layers by 0.03 eV (1.9%), where the percentages are of those energies' mean size.", "method": "Plane-wave PAW DFT in our DFT code. rev-vdW-DF2 made the structures and vibrations, from starts that learned potentials proposed, and r²SCAN+rVV10, optB88-vdW and RPBE are single points on those structures. optB88-vdW is close kin to rev-vdW-DF2, so their agreement shows little, and RPBE has no dispersion, so it binds large fragments too weakly. A star marks what is adsorbed. Each fragment is alone in its cell on a clean face, where a film that grows is crowded and rough. Energies are electronic, with no zero-point energy unless they say so. The slab is Al72Ni54, with its lowest 72 atoms held, in a cell of 1.49 nm² by 30 Å, with a dipole correction. Its k-mesh is 2×2 shifted for structures and 3×3 shifted for energies, which are extrapolated from a Gaussian smearing of 0.2 eV. Each energy had a search for lower electronic states. rev-vdW-DF2's also tested for a magnet, and the other methods have spin only where it found one. Wavenumbers are with the slab held still, so by the reduced mass the stretch of a bond to one of its atoms is too low, by up to about half where that atom is much the lighter. Reactants and products are each at their lowest found, and apart, from runs that aren't among those timed here. For a metal complex that any cycle doses, a whole silane, H2, O2, O3 and N2O, that is only among the forms in which it lands from the gas. Atoms count as bonded within 1.22 times the sum of their covalent radii plus 0.1 Å, and hollows of different stacking aren't told apart.", "search": "The learned potential PET-MAD began 36 scans and 80 guesses with the bonds half made, and refined the lowest. Another learned potential climbed from 32 copies of the lowest tops. A second search began from a low pose of Ni(tmeda)Cl2* that DFT had relaxed. DFT tried 5 of the lowest paths, and a lower one may exist. Moves between sites and conformers are taken to be faster than the step. One calculator jumped between all these structures, which is the likely cause of any warning on its trajectory's energy.", "known_errors": ["Against 15 barriers of small molecules on Ru, Rh, Ir and NiAl, derived from measurements (three are those of functionals that match molecular beams, one of them RPBE), the mean absolute error was 0.41 eV (46% of the mean size) in rev-vdW-DF2, 0.50 (55%) in r²SCAN+rVV10, 0.35 (39%) in optB88-vdW and 0.16 (18%) in RPBE. On average rev-vdW-DF2 put the 7 from the gas 0.56 eV (77%) too low, the 5 splittings on the surface 0.29 eV (31%) too low and the 3 recombinations 0.28 eV (22%) too high. In rev-vdW-DF2, 29 differences between them of over 0.2 eV (0.87 on average) were 58% off, and 86% had the right sign. So rev-vdW-DF2 missed our pass mark (0.2 eV and 25%, with differences under 50% off and 85% right in sign). RPBE met it. Trends between faces are barely tested. No measured case had a halogen, a precursor or a large ligand, or was on Mo or a silicide.", "In all 26 whole reactions that were checked against tabulated enthalpies (of metal halides, carbonyls and RuO₄), all four methods put the way from the gaseous precursor to the film too far uphill, by a mean 1.6 to 1.9 eV a molecule (47% to 57% of the mean size). Their spread doesn't show this error, and how it's shared among the steps is unknown.", "A random 162 steps were searched again on PET-MAD alone, about three times as hard and from another seed. In rev-vdW-DF2 its top was over 0.1 eV lower (about 14% of a typical barrier) in 24, and that much higher in 11. Only 10 of the lower ones were converged saddles that lead to the products, and those were at most 0.5 eV lower.", "As a test of the program alone, VASP made r²SCAN+rVV10 single points on the same structures for 1099 steps of smaller fragments without spin. Its barriers differed from our DFT code's by a mean 0.004 eV (0.6% of their mean size), and by at most 0.03."], "outcome": "On the lowest proposed path DFT couldn't converge this step's saddle, so the barrier is only an estimate, which may be too high or too low. The top is no stationary point: DFT relaxed it with its reacting coordinates held where PET-MAD's path was highest, and with springs on any other bond within the adsorbate that was about to part. ", "reaction_energy_eV": {"rev-vdW-DF2": -0.1, "r²SCAN+rVV10": -0.06, "optB88-vdW": -0.1, "RPBE": -0.09, "range": "0.04 eV, of values near zero (0.04 eV without RPBE)", "signs": "agree"}, "in_rev-vdW-DF2": {"apart": {"Ni(tmeda)Cl2*": "Ni to 4 Al; N to 1 Al; Cl to 1 Al (×2)", "Al(CH3)3*": "Al to 4 Al and 1 Ni; C to 1 Al (×2)", "Al(CH3)3Cl*": "Al to 4 Al and 1 Ni; C to 1 Al (×2); Cl to 1 Al", "Ni(tmeda)Cl*": "Ni to 4 Al and 1 Ni; N to 1 Al; Cl to 1 Al"}, "at_the_top": {"bonds_to_the_slab_Å": {"Ni1–Al(s)": [2.37, 2.4, 2.54, 2.62], "Ni1–Ni(s)": [2.75], "N17–Al(s)": [2.3], "Cl26–Al(s)": [2.28], "Cl27–Al(s)": [2.34, 2.75], "Al28–Al(s)": [2.59, 2.81, 3.15, 3.17], "C29–Al(s)": [2.21], "C37–Al(s)": [2.11]}, "own_bonds_Å": {"Ni1–N6": 2.1, "C2–N6": 1.48, "N6–C7": 1.49, "N6–C11": 1.48, "C11–C14": 1.52, "C14–N17": 1.5, "N17–C18": 1.48, "N17–C22": 1.48, "Ni1–Cl26": 2.51, "Al28–C29": 2.15, "Al28–C33": 1.99, "Al28–C37": 2.41}, "bader_charge_e": -3.77, "bader_charges_e": {"Ni1": -0.8, "C2": 0.29, "N6": -0.92, "C7": 0.28, "C11": 0.29, "C14": 0.27, "N17": -1.08, "C18": 0.26, "C22": 0.28, "Cl26": -0.8, "Cl27": -0.84, "Al28": 1.19, "C29": -0.92, "C33": -0.68, "C37": -0.82}, "work_function_eV": {"clean": 4.24, "with_it": 3.11}, "d_band_centre_of_the_bonded_atoms_when_clean_eV": -1.97, "largest_move_of_a_slab_atom_Å": 0.21}}, "notes": ["Whatever has over nine atoms other than H is in a wider cell than the rest. Each energy is taken against its own cell's clean slab."], "run_times": ["a search for a fragment's poses with the learned potential PET-MAD (153 atoms): 1,703 s on 16 vCPUs (AMD EPYC).", "a search for a step's saddles with the learned potential PET-MAD, 2 runs (166 atoms): 2,312 to 7,580 s each on 16 vCPUs (AMD EPYC).", "rev-vdW-DF2 search for a saddle and its ends in our DFT code, with the learned potential PET-MAD choosing the steps, 2 runs (166 atoms): 3,471 to 18,057 s each on 16 vCPUs (Intel Xeon).", "rev-vdW-DF2 relaxation of a slab in our DFT code (126 atoms): 69 s on 16 vCPUs (Intel Xeon).", "rev-vdW-DF2 single point on a slab in our DFT code, with a search for lower electronic states, 2 runs (126 atoms): 56 to 1,028 s each on 16 vCPUs (Intel Xeon).", "r²SCAN+rVV10 single point on a slab in our DFT code, with a search for lower electronic states, 2 runs (126 to 166 atoms): 351 to 412 s each on 16 vCPUs (AMD EPYC).", "optB88-vdW single point on a slab in our DFT code, with a search for lower electronic states, 2 runs (126 to 166 atoms): 252 to 435 s each on 16 vCPUs (Intel Xeon).", "RPBE single point on a slab in our DFT code, with a search for lower electronic states, 2 runs (126 to 166 atoms): 76 to 81 s each on 16 vCPUs (AMD EPYC).", "searches for saddles and their ends with a learned potential, and not DFT (166 atoms): 33 s on one shared H100.", "a run of our DFT code that needed more memory (166 atoms): 919 s on 16 vCPUs (AMD EPYC).", "rev-vdW-DF2 single point on a slab in our DFT code, with a search for lower electronic states (166 atoms): 313 s on 32 vCPUs (AMD EPYC).", "rev-vdW-DF2 force constants of an adsorbate by finite differences in our DFT code, 7 runs (166 atoms): 1,095 to 2,098 s each on 16 vCPUs (AMD EPYC, Intel Xeon)."]}